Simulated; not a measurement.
{"formula": "Mg2RuO4", "space_group": "P4_122", "property": "dielectric response", "method": {"name": "r²SCAN finite displacements for the vibrations and the Born charges, by forces and Berry phases, and PBEsol+U (U = 3.5 eV on Ru) perturbation theory for the electronic permittivity, at 0 K, in its magnetic order", "program": "dft", "known_error": "In our tests on magnetic insulators, nearly all with a U, PBEsol's electronic permittivity on its own structures was typically 17% above the measured one (17 crystals, whose mean errors ran from 5 to 40%), and in CrN, where it stood in as it does here, both permittivities were about 35% above those of one measured film, but no tested crystal had a moment on a 4d or 5d metal."}, "notes": ["Those differ slightly, which adds to the error of any difference between the runs, and can by itself fail a check.", "The indices and the reflectance, at normal incidence, hold well below the gap and above the vibrations, and the polarisability is by Clausius and Mossotti's relation. A single permittivity is a mean over directions, and the single index and the reflectance follow from the mean electronic permittivity. The principal indices are listed lowest first, and the birefringence is their spread.", "Tensors have x along a and y in the plane of a and b, and a Born tensor is that of the atom at its site's listed position, with a row for each direction of the field. An element's sites are numbered in the structure's order.", "The listed frequencies are harmonic, at Γ and transverse, with each degenerate set given once. Stability away from Γ wasn't calculated.", "The static permittivity is for a cell that keeps its shape, so it leaves out any part from a piezoelectric strain.", "The remaining notes are on the crystal's structure and ground state.", "r²SCAN can choose the wrong magnetic order, or give one to a crystal that really has none."], "caution": "Some of these results are doubtful; see the notes after them.", "values": {"static_permittivity": 26.1, "electronic_permittivity": 5.16, "ionic_permittivity": 20.9, "refractive_index": 2.27, "principal_refractive_indices": [2.245, 2.245, 2.325], "birefringence": 0.08, "reflectance_below_the_gap": 0.151, "electronic_polarisability_Å3_per_formula_unit": 10.5, "static_permittivity_tensor": [[11.9, 0, 0], [0, 11.9, 0], [0, 0, 54.3]], "electronic_permittivity_tensor": [[5.04, 0, 0], [0, 5.04, 0], [0, 0, 5.41]], "born_charges_e": [{"site": "Mg1", "mean": 2.59, "tensor": [[3.28, 0, -1.72], [0, 0.93, 0], [-0.59, 0, 3.55]]}, {"site": "Mg2", "mean": 2.36, "tensor": [[2.59, -0.12, 1.02], [-0.12, 2.59, -1.02], [-1.06, 1.06, 1.92]]}, {"site": "Ru", "mean": 2.65, "tensor": [[3.19, 0, -0.48], [0, 3.77, 0], [2.96, 0, 1.0]]}, {"site": "O1", "mean": -2.59, "tensor": [[-3.2, -1.26, -0.06], [-1.04, -2.46, -0.55], [3.13, 3.44, -2.09]]}, {"site": "O2", "mean": -1.22, "tensor": [[-1.45, 0.21, 1.34], [0.11, -1.06, -0.24], [2.5, -2.09, -1.14]]}], "infrared_active_frequencies_cm-1": [130, 180, 203, 222, 232, 241, 255, 261, 275, 295, 302, 349, 354, 362, 394, 407, 415, 420, 424, 445, 446, 459, 471, 473, 547, 557, 588, 613, 630, 636, 670], "permittivity_that_each_adds": [3.69, 0.01, 0.1, 5.66, 0.97, 0.0, 0.05, 0.55, 0.02, 0.0, 3.47, 0.0, 0.25, 0.14, 0.5, 0.0, 0.57, 0.02, 2.33, 0.13, 0.03, 0.28, 0.02, 0.41, 0.05, 0.47, 0.29, 0.63, 0.02, 0.24, 0.02], "other_optical_frequencies_cm-1": [140, 143, 148, 200, 209, 255, 265, 285, 296, 358, 370, 375, 385, 393, 414, 443, 448, 452, 456, 467, 487, 489, 504, 549, 583, 585, 617, 638, 642, 697], "highest_polar_longitudinal_frequency_cm-1": 919}, "structure": {"cell": {"a": 6.006, "c": 8.396}, "sites": [["Mg", "4a", 0, 0.2555, 0], ["Mg", "4c", 0.2374, 0.2374, 0.375], ["Ru", "4b", 0.5, 0.2623, 0], ["O", "8d", 0.0352, 0.2616, 0.7546], ["O", "8d", 0.2539, 0.4932, 0.993]], "relaxed_in": "r²SCAN", "starting_structure": "a calculated one from the Alexandria database"}, "ground_state": {"method": "r²SCAN", "program": "dft", "energy_above_hull_meV_per_atom": 35, "magnetic_order": "antiferromagnetic"}, "notes_on_the_results": {"notes": ["Perturbation theory here doesn't take r²SCAN with spin, so the electronic permittivity is PBEsol+U's, on the same structure. HSE06 gave no electronic permittivity. One of its runs stopped before its end. So PBEsol stood in for HSE06, with a U of 3.5 eV on Ru. In our tests PBEsol+U's value was 8 to 34% above HSE06's in seven magnets, and 81% in one with a narrow gap, so it doesn't compare well with another crystal's in HSE06.", "Of the 20.9 that the ions add to the mean permittivity, 5.66 comes from the vibration at 222 cm⁻¹ (kinetic energy 48% O, 31% Mg and 22% Ru), 3.69 from that at 130 cm⁻¹ (57% Ru, 27% O and 16% Mg) and 3.47 from that at 302 cm⁻¹ (80% O and 16% Mg). The polar vibrations' mean frequency, weighted by what each adds and taken over inverse squares, is 220 cm⁻¹.", "The lowest optical vibration's kinetic energy is 57% Ru, 27% O and 16% Mg, and the highest one's 98% O.", "With so narrow a gap the electronic permittivity can be far off.", "For comparison, the crystal was relaxed again and calculated wholly in PBEsol, with a U of 3.5 eV on Ru. Its volume there is 1.3% larger, and its space group is P4_1. Its gap on the k-mesh is then 1.55 eV. That gives a mean electronic permittivity of 4.71 and a static one of 10.1, with the lowest vibration at 127 cm⁻¹. That relaxation, and any run in PBEsol with phonons or Berry phases, count in this record's times, but not in its values.", "The remaining notes are on the crystal's structure and ground state.", "Without a U, the gap in r²SCAN of a compound with moments on an open d shell can be several times too narrow.", "The ground state leaves out spin–orbit coupling, which is strong on Ru, and can change or remove the moments, and with them the order and any gap."]}, "run_times": {"this_property": ["r²SCAN finite-difference Γ-point phonons with their ground state (56 atoms, 72 k-points, spin-polarised): 40 min on 16 vCPUs (AMD EPYC).", "r²SCAN single point with Berry-phase polarisation, 22 runs (56 atoms, 5×5×5 k-mesh, spin-polarised): 37 s to 4.7 min each on 16 vCPUs (AMD EPYC), summing to 80 min.", "HSE06 single point (56 atoms, 3×3×3 k-mesh, spin-polarised): 2.8 min on 16 vCPUs (AMD EPYC).", "HSE06 DFPT permittivity and Born charges with their ground state, unfinished (56 atoms, 3×3×3 k-mesh, spin-polarised): 10 h on 32 vCPUs (AMD EPYC).", "PBEsol+U single point, 3 runs (56 atoms, 3×3×3 k-mesh, spin-polarised): 1.9 to 2.2 min each on 4 vCPUs (AMD EPYC), summing to 6.2 min.", "PBEsol+U search for the lowest filling of the orbitals, 2 runs (56 atoms, 4 k-points, spin-polarised, light settings): 4.3 to 6.5 min each on 16 vCPUs (AMD EPYC).", "PBEsol+U single point, 3 runs (56 atoms, 3×3×3 k-mesh, spin-polarised): 60 s to 2.5 min each on 4 vCPUs (AMD EPYC), summing to 5.9 min.", "PBEsol+U single point, 2 runs (56 atoms, 3×3×3 k-mesh, spin-polarised): 22 to 23 s each on 16 vCPUs (AMD EPYC).", "PBEsol+U single point (56 atoms, 72 k-points, spin-polarised): 35 s on 16 vCPUs (AMD EPYC).", "PBEsol+U single point with band energies, 2 runs (56 atoms, 72 k-points, bands at 61 k-points, spin-polarised): 2.2 to 2.3 min each on 16 vCPUs (AMD EPYC).", "PBEsol+U DFPT permittivity and Born charges with their ground state (56 atoms, 36 k-points, 4×4×4 k-mesh for the field's response in a reduced basis, spin-polarised): 12 min on 32 vCPUs (AMD EPYC).", "PBEsol+U relaxation, 4 runs (56 atoms, spin-polarised): from 37 s (3×3×3 k-mesh, 2 steps) to 66 s (3×3×3 k-mesh, 6 steps) on 16 vCPUs (AMD EPYC), summing to 3.6 min.", "PBEsol+U single point with band energies, 2 runs (56 atoms, 96 k-points, spin-polarised): 60 s (bands at 8 k-points) and 99 s (bands at 32 k-points) on 16 vCPUs (AMD EPYC).", "PBEsol+U DFPT Γ-point phonons, permittivity and Born charges with their ground state (56 atoms, 36 k-points, further k-points of its own for the field's response, spin-polarised): 20 min on 16 vCPUs (AMD EPYC).", "Together these used 371 vCPU-hours."]}}